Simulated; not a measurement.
{"fragment": "N(CH3)2", "formula": "C2H6N", "covered_by": "N(CH3)2*, 2 in the cell, or 1.6 a nm²", "face": "tetragonal MoSi₂(112)", "about": "Part of a network of reactions for the thermal atomic layer deposition of MoSi2 on itself. The slab was cut from the crystal at rev-vdW-DF2's lattice (a = 3.215, c = 7.867 Å), and is 8.3 Å thick, with its lowest 57% of atoms held and Si outermost. In rev-vdW-DF2 it had the lowest surface energy of 19 endings of 9 low-index faces that aren't polar, each in its smallest cell, at chemical potentials midway between those of the film's equilibria with its two neighbouring solids. In rev-vdW-DF2's tests of this slab with Cl, CO and an adatom, a finer k-mesh than the energies' moved an energy of adsorption by up to 0.02 eV (1.8%), a wider cell (where the site was the same) by 0.03 eV (2.3%), and more held layers by 0.09 eV (7.4%), where the percentages are of those energies' mean size. Its outer atoms shift off their symmetric places, in patterns that lie within 0.02 eV a cell of one another. The film is taken to be this form of the crystal, though it may grow in another, or be amorphous.", "method": "Plane-wave PAW DFT in our DFT code. rev-vdW-DF2 made the structures and vibrations, from starts that learned potentials proposed, and r²SCAN+rVV10, optB88-vdW and RPBE are single points on those structures. optB88-vdW is close kin to rev-vdW-DF2, so their agreement shows little. RPBE has no dispersion, so it binds large fragments too weakly, to the slab and to each other. A star marks what is adsorbed. Energies are electronic, with no zero-point energy unless they say so. PET-MAD ran with D3 dispersion. The slab is Mo24Si60, with its lowest 48 atoms held, in a cell of 1.24 nm² by 25 Å, with a dipole correction. Its k-mesh is 2×2 shifted for structures and 3×3 for energies, which are extrapolated from a Gaussian smearing of 0.2 eV. Each energy had a search for lower electronic states. rev-vdW-DF2's also tested for a magnet, and the other methods have spin only where it found one. In a bond or a structure the slab's atoms are marked (s) and the layer's (l), and z is from the slab's highest atom under the layer alone. Atoms count as bonded within 1.22 times the sum of their covalent radii plus 0.1 Å, and hollows of different stacking aren't told apart. Wavenumbers are with the slab held still, so by the reduced mass the stretch of a bond to one of its atoms is too low, by up to about half where that atom is much the lighter. The layer is held still too, so the stretch of a heavy atom's bond to one of its light atoms can be several times too low. The layer's copies are spectators, and whatever the equation names is added to them. Every structure has that same count, which stay whole on the slab but are arranged anew, and its energy is taken against the layer alone, as its own search arranged it, which needn't be the lowest way. What is added can squeeze the spectators into the rest of a small cell, which can cost more than on a wide face at this coverage. Only a metal atom that is added, bare or in a complex, may bond to spectators, and not if one of its ligands is their like. Any other bond to one counts as another species, and so as another step. Whether such a layer would form, or last at a process's temperature, isn't tested here.", "the_layer_alone_in_rev-vdW-DF2": {"copies_by_their_bonds": {"N to 1 Si": 2}}, "known_errors": ["Against 9 binding energies of H, O and small molecules on Ru, Rh and Ir, derived from measurements, the mean absolute error was 0.33 eV (29% of the mean size) in rev-vdW-DF2, 0.49 (43%) in r²SCAN+rVV10, 0.33 (29%) in optB88-vdW and 0.29 (25%) in RPBE. In rev-vdW-DF2, all of them were too strong. RPBE's error is mostly that of NH₃ and two alkanes, which it binds too weakly or not at all. In rev-vdW-DF2, 7 differences between them of over 0.2 eV (0.61 on average) were 25% off, and 100% had the right sign. So rev-vdW-DF2 missed our pass mark (0.2 eV and 25%, with differences under 50% off and 85% right in sign). Trends between faces are barely tested. No measured case had a halogen, a precursor or a large ligand, or was on Mo or a compound.", "That check is of clean faces. Among spectators only two values were checked, water's binding among O on Ru and CO's barrier to burning among O on Rh (with 0.44 of a layer, against the measured 0.5), and the mean absolute error was 0.18 eV (20% of the mean size) in rev-vdW-DF2, 0.33 (37%) in r²SCAN+rVV10, 0.18 (21%) in optB88-vdW and 0.27 (30%) in RPBE. These are too few for a pass.", "A lower arrangement may exist. A fragment that is no step's reactant has seldom had such a start.", "Of 161 random states and tops on covered faces, a search twice as long from another seed found one lower by over 0.1 eV for 29 (18%), by 1.12 eV at most, and only a higher one for 25. It found one for 1 of the 2 that had none.", "In 14 random cases with no spin in the narrower cells, VASP's r²SCAN+rVV10 gave the saddles' heights over their two ends within 0.008 eV of this program's on average (1.0% of their mean size), and 0.04 eV at worst."], "search": "The learned potential PET-MAD relaxed 56 starts, and then 32 changes to the lowest. Some were set aside, as it broke up (1 start). Another learned potential relaxed the lowest again. DFT relaxed 5 of the proposed structures.", "reaction": "2 CH4(g) + NH3(g) → N(CH3)2* + 2.5 H2(g)", "its_energy_eV": {"covered": {"rev-vdW-DF2": 0.77, "r²SCAN+rVV10": 0.96, "optB88-vdW": 0.64, "RPBE": 1.88, "range": "1.24 eV, 117% of their mean size (0.32 eV without RPBE)", "signs": "agree"}, "clean": {"rev-vdW-DF2": 0.63, "r²SCAN+rVV10": 0.79, "optB88-vdW": 0.54, "RPBE": 1.52}}, "rise_from_the_clean_face_eV": {"rev-vdW-DF2": 0.14, "r²SCAN+rVV10": 0.17, "optB88-vdW": 0.1, "RPBE": 0.36, "range": "0.26 eV, 135% of their mean size (0.07 eV without RPBE)", "signs": "agree"}, "in_rev-vdW-DF2": {"bonded": "N to 1 Si", "bonded_on_the_clean_face": "N to 1 Si", "bonds_to_the_slab_Å": {"N5–Si(s)": [1.74]}, "own_bonds_Å": {"C1–H2": 1.1, "C1–H3": 1.11, "C1–H4": 1.11, "C1–N5": 1.45, "N5–C6": 1.45, "C6–H7": 1.1, "C6–H8": 1.11, "C6–H9": 1.11}, "bader_charge_e": -0.73, "bader_charges_e": {"C1": 0.34, "H2": 0.03, "H3": -0.01, "H4": -0.01, "N5": -1.43, "C6": 0.35, "H7": 0.01, "H8": -0.01, "H9": -0.01}, "work_function_eV": {"the_layer_alone": 4.01, "with_it": 3.9}, "to_the_nearest_spectators_Å": ["H2–N(l) 2.83", "H8–H(l) 2.87"], "structure_Å": "C1 0.00 0.00 2.56; H2 -0.47 -0.79 1.96; H3 0.91 -0.42 3.04; H4 -0.70 0.29 3.36; N5 0.33 1.14 1.73; C6 0.86 2.27 2.49; H7 1.10 3.10 1.82; H8 0.12 2.61 3.23; H9 1.78 1.99 3.03; Si(s) 0.27 1.15 -0.01; N(l) -2.97 -2.11 1.74; H(l) -1.57 4.94 3.22"}, "run_times": ["a search for a fragment's layers with the learned potential PET-MAD (165 atoms): 3,953 s on 16 vCPUs (AMD EPYC).", "anneals by molecular dynamics, and relaxations with a learned potential, and not DFT, 2 runs (102 to 111 atoms): 105 to 123 s each on one shared H100.", "relaxations with a learned potential, and not DFT, 3 runs (102 to 111 atoms): 2 to 4 s each on one shared H100.", "rev-vdW-DF2 relaxation of a slab in our DFT code, 14 runs (102 to 111 atoms): 128 to 457 s each on 16 vCPUs (AMD EPYC, Intel Xeon).", "rev-vdW-DF2 single point on a slab in our DFT code, with a search for lower electronic states, 4 runs (102 to 111 atoms): 44 to 420 s each on 16 vCPUs (AMD EPYC, Intel Xeon).", "a search for a fragment's poses with the learned potential PET-MAD (93 atoms): 737 s on 16 vCPUs (AMD EPYC).", "a search for a fragment's poses among spectators with the learned potential PET-MAD (111 atoms): 664 s on 16 vCPUs (Intel Xeon).", "r²SCAN+rVV10 single point on a slab in our DFT code, with a search for lower electronic states, 2 runs (102 to 111 atoms): 129 to 183 s each on 16 vCPUs (AMD EPYC).", "optB88-vdW single point on a slab in our DFT code, with a search for lower electronic states, 2 runs (102 to 111 atoms): 56 s each on 16 vCPUs (AMD EPYC).", "RPBE single point on a slab in our DFT code, with a search for lower electronic states, 2 runs (102 to 111 atoms): 44 to 52 s each on 16 vCPUs (AMD EPYC, Intel Xeon).", "rev-vdW-DF2 force constants of an adsorbate by finite differences in our DFT code, 2 runs (111 atoms): 353 to 578 s each on 16 vCPUs (AMD EPYC, Intel Xeon)."]}